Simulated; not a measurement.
{"formula": "AuGeSiP3", "space_group": "Cm", "property": "Seebeck coefficient against doping and temperature", "of": {"carriers": "holes"}, "method": {"name": "Boltzmann equation at a constant relaxation time, on r²SCAN's bands with spin–orbit coupling", "program": "The DFT code and BoltzTraP2 26.3.1", "known_error": "In our tests on six undoped semimetals at 300 K, it had the wrong sign in four, and missed the measured coefficients by 9 to 177 μV/K. In later tests with the DFT code on ScAs and WSi₂, whose bands overlap by over 1 eV, it had the right signs, and missed their small coefficients by up to 7 μV/K. Our only test on a doped crystal whose bands overlap by over 0.1 eV in r²SCAN was Cu₃SbSe₄, which is really a semiconductor, and there it missed measured coefficients by up to 340 μV/K."}, "notes": ["BoltzTraP2 interpolated the bands from 556 k-points that symmetry leaves distinct, and misses further points near the edges by about 14 meV.", "Each mass is that of one parabolic band with as many holes and the same conductivity or Seebeck coefficient. Those are of the holes alone, and count the undoped crystal's own among them.", "The values without an axis are for grains of all orientations side by side. In so low a symmetry the axes are the conductivity's principal ones, which are found anew at each doping and temperature.", "While one sign of carrier conducts, the coefficient depends on how the relaxation time changes with energy, and not on its length. The second set of values has scattering in proportion to the density of states, which in doped crystals missed measurements by more, nearly always falling short, and sometimes had the wrong sign. Among undoped semimetals it had the measured sign in CoSi, NbP, NbAs, TaAs and ScAs, but on r²SCAN's bands not in Fe₂VAl.", "Doping only moves the Fermi level in the static crystal's bands, which is crude at 10²¹ per cm³. Phonon drag and polarons are left out, and whether the crystal can be so doped or so heated isn't calculated."], "caution": "Some of these results are doubtful; see the notes after them.", "values": {"seebeck_coefficient_microvolt_per_K": null}, "structure": {"cell": {"a": 12.633, "b": 3.796, "c": 5.508, "beta": 115.67}, "sites": [["Au", "2a", 0, 0, 0], ["Ge", "2a", 0.3338, 0, 0.3345], ["Si", "2a", 0.664, 0, 0.6634], ["P", "2a", 0.17, 0, 0.9095], ["P", "2a", 0.5036, 0, 0.2789], ["P", "2a", 0.8255, 0, 0.5839]], "relaxed_in": "r²SCAN", "starting_structure": "a calculated one from the Open Quantum Materials Database"}, "ground_state": {"method": "r²SCAN", "program": "dft", "energy_above_hull_meV_per_atom": 61, "magnetic_order": "none"}, "notes_on_the_results": {"notes": ["The interpolation misses further points near the edges by about 14 meV, which is more than our check allows. So the figures are only a guide, and aren't counted as this crystal's values.", "The undoped crystal's own electrons and holes change the coefficient by 10 μV/K or more up to 10²⁰ per cm³ at 300 K, up to 10²⁰ at 600 K and up to 10²¹ at 900 K, and the second set's often at heavier doping and lower temperature too. Those values, of which some even have their sign reversed, hang on the overlap, and on giving electrons and holes the same relaxation time. r²SCAN can close a real gap. HSE06 gives these bands no gap.", "The bands have an overlap of 0.21 eV, against an overlap of 0.21 eV without spin–orbit coupling. A narrow gap or an overlap can change much with the method, and these results with it.", "Within 0.3 eV of their top, the valence bands have maxima at a point near k = (0.79, 0.01, −0.07) (2 valleys, in one spin–orbit branch), at a point near k = (0.66, 0.01, 0.07) (2 valleys, in one spin–orbit branch, 0.01 eV lower) and at a point near k = (0.2, 0, −0.01) (2 valleys, 0.02 eV lower). Here k is in the reciprocal axes of the conventional cell. Valleys with a barrier of under 15 meV between them count as one. Where the coupling parts the spins, a valley that is named for a point may lie beside it.", "If the real crystal has a gap, even HSE06 may leave it too narrow or closed, since the structure was relaxed without one, which can move the bonds that set it.", "The undoped values hang on the overlap, and the coefficient above all on the assumption that electrons and holes have the same relaxation time. At 600 K the two sets disagree even in its sign, so the bands alone don't settle it.", "The highest power factor is sought among the dopings of 10¹⁷ to 10²¹ per cm³ that give the coefficient the carriers' own sign, and leave the Fermi level within 0.5 eV of the overlap. At 900 K it is still rising at one of those limits. At 300, 600 and 900 K its coefficient is under 100 μV/K in size, so the carriers' own conduction of heat would leave a poor thermoelectric.", "The remaining notes are on the crystal's structure and ground state.", "The ground state's bands, in r²SCAN, touch or overlap only slightly, and that functional can close a real gap."]}, "run_times": {"this_property": ["r²SCAN+SOC single point with band energies, 3 runs (6 atoms, 432 k-points): from 17 s (bands at 257 k-points) to 48 s (bands at 241 k-points) on 16 vCPUs, summing to 92 s.", "BoltzTraP2, band interpolation and Boltzmann transport (6 atoms, 12 bands, 556 irreducible k-points): 7 s on 4 vCPUs (AMD EPYC).", "BoltzTraP2, band interpolation and search for valleys (6 atoms, 12 bands, 556 irreducible k-points): 5 s on 4 vCPUs (AMD EPYC).", "Together these used 25 vCPU-minutes."]}}